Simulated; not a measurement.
{"formula": "Al7BN8", "space_group": "Cm", "property": "thermal expansion", "method": {"name": "the quasi-harmonic approximation to first order (Grüneisen's relation), by finite displacements in r²SCAN", "program": "The DFT code for the forces and stresses, with our own scripts for the phonons and their sums", "known_error": "In our test of r²SCAN on 31 insulators without moments, mostly simple and all bonded in three dimensions, the mean coefficient near 300 K was typically 9% from the measured one, and nine in ten were within 20%, while the seven whose axes were compared, all uniaxial, were typically 1 × 10⁻⁶/K off along an axis and 4 at worst, which a crystal that expands more may exceed."}, "notes": ["The phonons are frozen waves at 3 special wavevectors, in supercells of up to 64 atoms, with the crystal pulled and pushed by up to 0.8%.", "The modes and the stiffness are kept as at 0 K, so above 300 K a real crystal's coefficient usually rises further than these do.", "The full quasi-harmonic approximation, which lets the crystal soften as it swells and here, as a simplification, takes each frequency as a straight line in the strain, tends to overshoot in insulators.", "The listed modes are at the volume of 0 K, and their Grüneisen parameters are for pressure from all sides. A single mode's is less sure than a group's, above all at a low frequency.", "Left out are defects, melting and other changes of phase, and any anharmonicity beyond the modes' shift with strain.", "A mean coefficient is over the directions, and at one temperature unless a range is named. The bulk moduli are Reuss's bound. Those at 0 and 300 K are the static lattice's at those temperatures' volumes, so they have only the softening that comes from swelling. The modes are grouped by frequency, and their Grüneisen parameters are weighted by heat capacity. Those, the thermal pressures and any compliances are at the volume of 0 K with zero-point motion, and the mean coefficient is the thermal pressure over three times the modulus there.", "Wavevectors q are in the reciprocal axes of the conventional cell.", "The remaining notes are on the crystal's structure and ground state.", "The gap in r²SCAN is typically 20 to 30% too narrow, by our tests."], "caution": "Some of these results are doubtful; see the notes after them.", "values": {"mean_linear_expansion_at_300_K_1e-6_per_K": 3.6, "expansion_by_axis_at_300_K_1e-6_per_K": {"a": 2.3, "b": 4.6, "c": 3.7}, "principal_expansions_at_300_K_1e-6_per_K": [2.2, 4.1, 4.6], "mean_linear_expansion_by_temperature_1e-6_per_K": {"100 K": null, "200 K": 2.0, "300 K": 3.6, "400 K": 4.7, "500 K": 5.3, "700 K": 6.0, "1000 K": 6.4, "1300 K": 6.6}, "mean_linear_expansion_from_300_to_1000_K_1e-6_per_K": 5.6, "fully_quasi_harmonic_expansion_at_300_K_1e-6_per_K": 3.7, "mean_gruneisen_parameter_at_300_K": 0.95, "mean_frequency_by_third_of_the_modes_cm-1": {"lowest": 298, "middle": 561, "highest": 766}, "gruneisen_parameter_by_third_of_the_modes": {"lowest": 0.5, "middle": 1.5, "highest": 1.2}, "part_of_mean_expansion_by_third_of_the_modes_1e-6_per_K": {"lowest": 0.9, "middle": 1.8, "highest": 1.0}, "thermal_pressure_at_300_K_MPa_per_K": 2.3, "zero_point_swelling_percent_of_volume": 0.87, "volume_at_300_K_Å3_per_atom": 9.91, "density_at_300_K_g_per_cm3": 3.26, "static_bulk_modulus_GPa": 221, "bulk_modulus_at_0_K_GPa": 215, "bulk_modulus_at_300_K_GPa": 214, "heat_capacity_at_constant_pressure_at_300_K_J_per_K_mol_atoms": 14.8, "specific_heat_at_300_K_J_per_g_K": 0.757, "calculated_wavevectors": [{"at": "q = (0, 0, 1/4)", "percent_of_zone": 25.0, "modes_as_cm-1_and_gruneisen_parameter": [[98, 0.4], [99, 0.2], [175, 1.0], [226, 0.07], [255, 0.27], [260, -0.28], [262, -0.06], [278, 0.18], [291, 0.16], [311, 0.29], [330, 0.48], [333, 0.93], [344, 0.72], [365, 0.31], [390, 0.42], [395, 0.64], [416, 3.81], [446, 0.91], [477, 1.36], [514, 2.05], [552, 1.29], [563, 1.37], [573, 1.33], [581, 1.37], [585, 1.24], [595, 1.16], [620, 1.51], [624, 1.41], [639, 1.32], [643, 1.46], [666, 1.25], [669, 1.36], [686, 1.31], [693, 1.32], [703, 1.34], [709, 1.43], [726, 1.23], [726, 1.27], [742, 1.36], [744, 1.11], [750, 1.21], [764, 1.21], [778, 1.11], [787, 1.14], [803, 1.01], [809, 1.01], [850, 1.03], [939, 1.02]]}, {"at": "q = (1/2, 1/2, −1/4)", "percent_of_zone": 50.0, "modes_as_cm-1_and_gruneisen_parameter": [[187, 0.07], [203, 0.71], [223, -0.21], [244, 0.17], [266, 0.61], [276, 0.4], [288, 0.36], [305, 0.65], [323, 1.12], [339, 0.48], [346, 0.47], [361, 0.6], [371, 0.56], [380, 0.74], [389, 0.73], [411, 1.04], [432, 1.45], [441, 0.93], [460, 2.36], [477, 1.5], [511, 1.05], [523, 1.65], [539, 1.27], [550, 1.28], [561, 1.44], [569, 1.29], [605, 1.63], [626, 1.43], [634, 1.4], [639, 1.43], [670, 1.36], [677, 1.32], [687, 1.28], [693, 1.34], [705, 1.33], [716, 1.27], [723, 1.31], [732, 1.32], [735, 1.33], [752, 1.21], [761, 1.19], [769, 1.23], [773, 1.18], [790, 1.18], [824, 0.99], [857, 1.0], [861, 1.03], [906, 1.01]]}, {"at": "q = (1, 0, −1/4)", "percent_of_zone": 25.0, "modes_as_cm-1_and_gruneisen_parameter": [[201, 1.13], [221, 0.45], [233, 0.55], [245, 0.45], [264, 0.76], [280, 0.16], [287, 0.63], [293, 0.15], [305, 0.17], [307, 0.35], [327, 0.33], [330, 0.55], [366, 0.99], [388, 0.66], [390, 0.97], [412, 1.13], [420, 0.59], [423, 3.09], [457, 1.32], [499, 1.87], [509, 1.15], [525, 1.12], [547, 1.41], [557, 1.16], [561, 1.21], [575, 1.26], [617, 1.44], [624, 1.62], [638, 1.42], [653, 1.4], [662, 1.38], [681, 1.27], [685, 1.27], [706, 1.34], [708, 1.47], [709, 1.31], [715, 1.28], [719, 1.23], [736, 1.33], [745, 1.42], [759, 1.28], [762, 1.21], [795, 1.12], [810, 1.06], [823, 0.99], [827, 1.02], [865, 0.99], [897, 0.98]]}]}, "structure": {"cell": {"a": 9.765, "b": 6.091, "c": 7.182, "beta": 132.7}, "sites": [["Al", "2a", 0, 0, 0], ["Al", "2a", 0.0951, 0, 0.6771], ["Al", "2a", 0.5158, 0, 0.004], ["Al", "4b", 0.2637, 0.2519, 0.5113], ["Al", "4b", 0.3422, 0.2446, 0.1726], ["B", "2a", 0.5887, 0, 0.6741], ["N", "2a", 0.3235, 0, 0.0039], ["N", "2a", 0.4203, 0, 0.6709], ["N", "2a", 0.7938, 0, 0.9766], ["N", "2a", 0.9055, 0, 0.6749], ["N", "4b", 0.0727, 0.2707, 0.5221], ["N", "4b", 0.1504, 0.2458, 0.1743]], "relaxed_in": "r²SCAN", "starting_structure": "an ordered model of a disordered alloy, made by putting other elements into a structure from the Materials Project or the Crystallography Open Database and relaxing it with the learned potential PET-OMat"}, "ground_state": {"method": "r²SCAN", "program": "dft", "energy_above_hull_meV_per_atom": 136, "magnetic_order": "none"}, "notes_on_the_results": {"notes": ["As a check, a set that samples the zone more coarsely (one special wavevector, in a supercell of 32 atoms) gives a mean coefficient of 3.6 × 10⁻⁶/K and a mean Grüneisen parameter of 0.94. In one direction the two sets' coefficients differ by up to 0.5 × 10⁻⁶/K. Both sets were chosen by the learned potentials PET-OMAD and PET-MAD, which give 3.9 and 3.9 × 10⁻⁶/K for the mean coefficient, on structures that the potentials relaxed and DFT didn't.", "At 100 K these wavevectors give a mean coefficient of 0.4 × 10⁻⁶/K, which may be far off and isn't counted as a result, since they stand poorly for the lowest modes.", "In the coarser set of wavevectors, the Grüneisen parameters of the groups of modes differ by up to 0.05, and their mean frequencies by up to 3%.", "Modes with a negative Grüneisen parameter cancel under 1% of what the rest adds to the mean coefficient. In the coarser set that share is 0%.", "In so low a symmetry the expansion's principal directions needn't be the cell's axes. That of the lowest coefficient lies at 15° to a, 90° to b and 63° to c, and that of the highest at 90° to a, 0° to b and 90° to c. At the rate that holds at 300 K, β changes by −0.02° for each 1000 K.", "In DFT the crystal has no imaginary mode at the wavevectors that were calculated for these numbers, near the volume that zero-point motion gives it. It is stable throughout the zone in the learned potentials PET-OMAD, PET-MAD and PET-OMat, on structures that the potentials relaxed and DFT didn't.", "A separate calculation of its harmonic spectrum, by frozen waves, found no imaginary mode at its own wavevectors."]}, "run_times": {"this_property": ["The learned potential PET-OMAD, relaxation, and quasi-harmonic phonons in supercells (16-atom unit cell): 89 s on 16 vCPUs (AMD EPYC).", "The learned potential PET-MAD, relaxation, and quasi-harmonic phonons in supercells (16-atom unit cell): 1.7 min on 16 vCPUs (AMD EPYC).", "The learned potential PET-OMat, relaxation, and quasi-harmonic phonons in supercells (16-atom unit cell): 1.7 min on 16 vCPUs (AMD EPYC).", "r²SCAN single point, 84 runs (16 atoms, 150 k-points): 14 to 22 s each on 4 vCPUs (AMD EPYC), summing to 25 min.", "r²SCAN single point, 1216 runs: from 6 s (32 atoms, 32 k-points) to 47 s (64 atoms, 16 k-points, 533 eV cutoff) on 16 vCPUs (AMD EPYC), summing to 4.8 h.", "Together these used 79 vCPU-hours."]}}